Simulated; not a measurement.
{"series": "Permittivity and gap: perovskite SrTiO₃ with n times 1 In for Ti and 1 interstitial H, in the lowest arrangement found, stress-free", "what_changes": "the share", "about": "These values are gathered from the members' own records, and the series may have further members that aren't given here. A pair of members is compared in the methods that have both. The methods disagree on it if two put it in opposite orders, each by more than any stated margin, and it's otherwise too close to tell if one is within that margin. Signs are counted likewise. A percentage is null where the mean size is within the margin. Agreement between methods doesn't show that they're right.", "quantities": [{"quantity": "1000 over the mean static permittivity", "methods_and_checks": [{"for": ["n = 0"], "about": "DFT in VASP at 0 K, in small ordered cells, from structures that the learned potential PET-MAD proposed. Each functional has its own relaxations. A ferroelectric cell's permittivity is that of one frozen domain. So a dopant or strain that makes it more polar can lower it here, and yet raise it at room temperature, by bringing the Curie point nearer. No such permittivity has a check against measurements. Of the checks against measurements that bear on such cells, r²SCAN+rVV10 passed 2 and missed 2, as the members' records say. Undoped SrTiO₃ is slightly ferroelectric here in r²SCAN+rVV10 and PBEsol, but not in the LDA, so a change that undoes this can raise its permittivity. The real crystal isn't polar even when cold, because of its ions' quantum motion, which is left out here."}, {"for": ["n = 1 in 8 formula units, Sr₈Ti₇InHO₂₄", "n = 1 in 4 formula units, Sr₄Ti₃InHO₁₂"], "about": "DFT in VASP at 0 K, in small ordered cells, from structures that the learned potential PET-MAD proposed. Each functional has its own relaxations. A ferroelectric cell's permittivity is that of one frozen domain. So a dopant or strain that makes it more polar can lower it here, and yet raise it at room temperature, by bringing the Curie point nearer. No such permittivity has a check against measurements. Of the checks against measurements that bear on such cells, r²SCAN+rVV10 passed 2 and missed 3, as the members' records say. It missed the check of changes with doping and alloying. A doped cell is one arrangement in one shape of cell, either of which can decide the sign of a change. Undoped SrTiO₃ is slightly ferroelectric here in r²SCAN+rVV10 and PBEsol, but not in the LDA, so a change that undoes this can raise its permittivity. The real crystal isn't polar even when cold, because of its ions' quantum motion, which is left out here."}], "members": [{"member": "n = 0", "note": "By formal charges, its ions' shifts give a polarisation in µC/cm² of 8.6 in r²SCAN+rVV10, 13.5 in PBEsol and 0 in the LDA. Its own record lists a doubt.", "r²SCAN+rVV10": 1.5, "PBEsol": 3.1, "LDA": 1.5}, {"member": "n = 1 in 8 formula units, Sr₈Ti₇InHO₂₄", "note": "By formal charges, its ions' shifts give a polarisation in µC/cm² of 15.6 in r²SCAN+rVV10, 16.4 in PBEsol and 13 in the LDA. Its own record lists a doubt.", "r²SCAN+rVV10": 11.6, "PBEsol": 10.1, "LDA": 12.7}, {"member": "n = 1 in 4 formula units, Sr₄Ti₃InHO₁₂", "note": "By formal charges, its ions' shifts give a polarisation in µC/cm² of 13.5 in r²SCAN+rVV10, 14.1 in PBEsol and 12.8 in the LDA. Its own record lists a doubt.", "r²SCAN+rVV10": 9.0, "PBEsol": 7.2, "LDA": 15.3}], "agreement": {"margin": 0.4, "all methods": {"on_each_member's_sign": {"agree": 3, "disagree": 0}, "on_each_pair's_order": {"agree": 2, "disagree": 1}}, "PBEsol against r²SCAN+rVV10": {"on_each_member's_sign": {"agree": 3, "disagree": 0}, "on_each_pair's_order": {"agree": 3, "disagree": 0}, "mean_difference": -0.567, "mean_absolute_difference_as_percent_of_the_mean_size": 22.2, "mean_absolute_difference_in_changes_between_members_as_percent_of_their_mean_size": 33.7}, "LDA against r²SCAN+rVV10": {"on_each_member's_sign": {"agree": 3, "disagree": 0}, "on_each_pair's_order": {"agree": 2, "disagree": 1}, "mean_difference": 2.47, "mean_absolute_difference_as_percent_of_the_mean_size": 33.5, "mean_absolute_difference_in_changes_between_members_as_percent_of_their_mean_size": 62.4}}}, {"quantity": "the permittivity between fields of ±1 MV/cm along the most polarisable axis", "methods_and_checks": [{"for": ["n = 0"], "about": "DFT in VASP at 0 K, in small ordered cells, from structures that the learned potential PET-MAD proposed. Each functional has its own relaxations. Of the checks against measurements that bear on such cells, r²SCAN+rVV10 passed none and missed 1, as the members' records say."}, {"for": ["n = 1 in 8 formula units, Sr₈Ti₇InHO₂₄", "n = 1 in 4 formula units, Sr₄Ti₃InHO₁₂"], "about": "DFT in VASP at 0 K, in small ordered cells, from structures that the learned potential PET-MAD proposed. Each functional has its own relaxations. Of the checks against measurements that bear on such cells, r²SCAN+rVV10 passed none and missed 1, as the members' records say. A doped cell is one arrangement in one shape of cell, either of which can decide the sign of a change."}], "members": [{"member": "n = 0", "note": "The field switches it in r²SCAN+rVV10 and PBEsol. Its own record lists a doubt.", "r²SCAN+rVV10": 239.0, "PBEsol": 267.0, "LDA": 195.0}, {"member": "n = 1 in 8 formula units, Sr₈Ti₇InHO₂₄", "note": "Its own record lists a doubt.", "r²SCAN+rVV10": 98.6, "PBEsol": 109.0, "LDA": 89.4}, {"member": "n = 1 in 4 formula units, Sr₄Ti₃InHO₁₂", "note": "Its own record lists a doubt.", "r²SCAN+rVV10": 107.0, "PBEsol": 117.0, "LDA": 89.2}], "agreement": {"margin": 5.8, "all methods": {"on_each_member's_sign": {"agree": 3, "disagree": 0}, "on_each_pair's_order": {"agree": 2, "disagree": 0, "too_close_to_tell": 1}}, "PBEsol against r²SCAN+rVV10": {"on_each_member's_sign": {"agree": 3, "disagree": 0}, "on_each_pair's_order": {"agree": 3, "disagree": 0}, "mean_difference": 16.1, "mean_absolute_difference_as_percent_of_the_mean_size": 10.9, "mean_absolute_difference_in_changes_between_members_as_percent_of_their_mean_size": 12.8}, "LDA against r²SCAN+rVV10": {"on_each_member's_sign": {"agree": 3, "disagree": 0}, "on_each_pair's_order": {"agree": 2, "disagree": 0, "too_close_to_tell": 1}, "mean_difference": -23.7, "mean_absolute_difference_as_percent_of_the_mean_size": 16.0, "mean_absolute_difference_in_changes_between_members_as_percent_of_their_mean_size": 24.8}}}, {"quantity": "the gap, in eV", "methods_and_checks": [{"for": ["n = 0"], "about": "DFT in VASP at 0 K, in small ordered cells, from structures that the learned potential PET-MAD proposed. Each functional has its own relaxations, but for the hybrids and any G₀W₀, which are on the r²SCAN+rVV10 structures. Of the checks against measurements that bear on such cells, HSE06 passed 1 and missed none, as the members' records say."}, {"for": ["n = 1 in 8 formula units, Sr₈Ti₇InHO₂₄", "n = 1 in 4 formula units, Sr₄Ti₃InHO₁₂"], "about": "DFT in VASP at 0 K, in small ordered cells, from structures that the learned potential PET-MAD proposed. Each functional has its own relaxations, but for the hybrids and any G₀W₀, which are on the r²SCAN+rVV10 structures. Of the checks against measurements that bear on such cells, HSE06 passed 1 and missed none, as the members' records say. A doped cell is one arrangement in one shape of cell, either of which can decide the sign of a change."}], "members": [{"member": "n = 0", "note": "Its own record lists a doubt.", "r²SCAN+rVV10": 2.38, "PBEsol": 2.12, "LDA": 1.98, "HSE06": 3.49, "dielectric-dependent hybrid": 3.42}, {"member": "n = 1 in 8 formula units, Sr₈Ti₇InHO₂₄", "note": "Its own record lists a doubt.", "r²SCAN+rVV10": 2.43, "PBEsol": 2.05, "LDA": 2.0, "HSE06": 3.57, "dielectric-dependent hybrid": 3.68}, {"member": "n = 1 in 4 formula units, Sr₄Ti₃InHO₁₂", "note": "Its own record lists a doubt.", "r²SCAN+rVV10": 2.42, "PBEsol": 2.04, "LDA": 1.99, "HSE06": 3.57, "dielectric-dependent hybrid": 3.79}], "agreement": {"margin": 0.02, "all methods": {"on_each_member's_sign": {"agree": 3, "disagree": 0}, "on_each_pair's_order": {"agree": 0, "disagree": 2, "too_close_to_tell": 1}}, "PBEsol against r²SCAN+rVV10": {"on_each_member's_sign": {"agree": 3, "disagree": 0}, "on_each_pair's_order": {"agree": 0, "disagree": 2, "too_close_to_tell": 1}, "mean_difference": -0.34, "mean_absolute_difference_as_percent_of_the_mean_size": 14.1, "mean_absolute_difference_in_changes_between_members_as_percent_of_their_mean_size": 240.0}, "LDA against r²SCAN+rVV10": {"on_each_member's_sign": {"agree": 3, "disagree": 0}, "on_each_pair's_order": {"agree": 0, "disagree": 0, "too_close_to_tell": 3}, "mean_difference": -0.42, "mean_absolute_difference_as_percent_of_the_mean_size": 17.4, "mean_absolute_difference_in_changes_between_members_as_percent_of_their_mean_size": 60.0}, "HSE06 against r²SCAN+rVV10": {"on_each_member's_sign": {"agree": 3, "disagree": 0}, "on_each_pair's_order": {"agree": 2, "disagree": 0, "too_close_to_tell": 1}, "mean_difference": 1.13, "mean_absolute_difference_as_percent_of_the_mean_size": 47.0, "mean_absolute_difference_in_changes_between_members_as_percent_of_their_mean_size": 80.0}, "dielectric-dependent hybrid against r²SCAN+rVV10": {"on_each_member's_sign": {"agree": 3, "disagree": 0}, "on_each_pair's_order": {"agree": 2, "disagree": 0, "too_close_to_tell": 1}, "mean_difference": 1.22, "mean_absolute_difference_as_percent_of_the_mean_size": 50.6, "mean_absolute_difference_in_changes_between_members_as_percent_of_their_mean_size": 660.0}}}]}